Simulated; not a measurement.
{"formula": "Cs2NaMn(CN)6", "space_group": "P2_1/c", "property": "refractive index and optical absorption", "method": {"name": "r²SCAN by independent particles, moved to HSE06's gap, without excitons, local fields, phonons or spin–orbit coupling", "program": "dft", "known_error": "We have no test on magnets, and in our tests on 54 other crystals with direct gaps over 1.2 eV, it missed the refractive index measured below the gap by 3% on average."}, "notes": ["The onsets share the error of HSE06's gap. In our tests on 44 magnetic insulators of 3d metals, HSE06 missed the measured gap, mostly an edge of absorption, by 0.7 eV on average, and was usually too wide.", "The remaining notes are on the crystal's structure and ground state.", "r²SCAN can choose the wrong magnetic order, or give one to a crystal that really has none."], "caution": "Some of these results are doubtful; see the notes after them.", "values": {"refractive_index_at_long_wavelengths": 1.63, "electronic_permittivity": 2.65, "refractive_index_at_589_nm": 1.65, "refractive_index_at_589_nm_by_polarisation": {"at 6° from a": 1.65, "nearly perpendicular to the ab plane": 1.66, "along b": 1.66}, "birefringence_at_long_wavelengths": 0.012, "birefringence_at_589_nm": 0.014, "abbe_number": null, "onset_of_direct_absorption_at_1_per_μm_eV": 2.68, "onset_above_band_gap_eV": 0.1, "onset_of_direct_absorption_at_10_per_μm_eV": 5.24, "direct_absorption_at_589_nm_per_μm": 0, "efficiency_of_an_ideal_solar_cell_0.5_μm_thick_by_direct_absorption_percent": 2.8}, "structure": {"cell": {"a": 7.459, "b": 7.89, "c": 13.202, "beta": 124.44}, "sites": [["Cs", "4e", 0.2357, 0.0612, 0.7513], ["Na", "2a", 0, 0, 0], ["Mn", "2d", 0.5, 0, 0.5], ["C", "4e", 0.263, 0.1432, 0.4769], ["C", "4e", 0.3326, 0.7086, 0.9735], ["C", "4e", 0.372, 0.0112, 0.3234], ["N", "4e", 0.1231, 0.2288, 0.4623], ["N", "4e", 0.2337, 0.6681, 0.457], ["N", "4e", 0.2959, 0.0204, 0.2184]], "relaxed_in": "r²SCAN", "starting_structure": "a calculated one from the Materials Project"}, "ground_state": {"method": "r²SCAN", "program": "dft", "energy_above_hull_meV_per_atom": 138, "magnetic_order": "ferromagnetic", "kind_of_order_is_decided_in_this_method": false}, "notes_on_the_results": {"notes": ["Every transition is moved up by 1.87 eV, which makes the least direct gap 2.58 eV, as in HSE06. That is also its band gap.", "The transition across r²SCAN's least direct gap, at Γ, is forbidden or nearly so: its Kane energy 2|p|²/m is under 0.01 eV. No transition at that point up to 3.0 eV higher has a mean Kane energy of 1 eV.", "The polarisations' onsets lie close together: their spread, from where one reaches 1 per μm to where all do, is 0.04 eV.", "Up to 10 eV, the mean ε₂, smoothed, has 6 peaks, of which the lowest in energy and the most prominent are 0.19 at 2.7 eV, 1.3 at 5.4 eV, 1.9 at 6.1 eV and 2.8 at 9.0 eV.", "The mean index rises by 0.0374 from 656 to 486 nm, for an Abbe number of 17.5, which doesn't count, since the crystal absorbs at or near those wavelengths.", "Sunlight (AM1.5G) offers 5.3 mA/cm² above the band gap of 2.58 eV, of which a film 500 nm thick on a mirror, with no reflection at its front, absorbs 1.3. With only the radiative loss of a perfect absorber with that gap, a film's efficiency would be 2.8%. That is as uncertain as the absorption near the edge.", "The shift exceeds the gap that it corrects, so the strength of the absorption near the edge is uncertain. Where that absorption is strong, the index is uncertain too, even at long wavelengths. In a magnet one shift for all transitions is crude, and those within an ion's own shell, which colour many such crystals, are missing.", "The remaining notes are on the crystal's structure and ground state.", "The magnetic order is undecided, since the lowest states are too close to rank with confidence. The spins lie 7.5 Å or more apart and hardly couple, so they would be paramagnetic at all but the lowest temperatures.", "The gap depends on the order: in r²SCAN and on the same k-points, another state, with opposed spins and no net moment, has a gap that is 0.06 eV wider.", "Without a U, the gap in r²SCAN of a compound with moments on an open d shell can be several times too narrow."]}, "run_times": {"this_property": ["HSE06 single point with band energies (32 atoms, 12 k-points, bands at 6 k-points, spin-polarised): 2.1 min on 16 vCPUs (AMD EPYC).", "r²SCAN single point with independent-particle optics, 2 runs (32 atoms, 64 k-points, spin-polarised): 4.0 min (1 k-point for the optics, 55 empty bands) and 44 min (133 empty bands) on 16 vCPUs (AMD EPYC).", "Together these used 13 vCPU-hours."]}}